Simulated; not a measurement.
{"formula": "YPtSb", "space_group": "F-43m", "property": "spin–orbit splittings at the band edges", "method": {"name": "r²SCAN with spin–orbit coupling", "program": "dft", "known_error": "In our tests on 11 semiconductors with no atom heavier than tellurium, r²SCAN's split-off energies were typically 5% under the measured ones (in Carrier and Wei, arXiv:cond-mat/0403409), while its gaps are usually too narrow, and its spin splittings have had only one test against measurement (Sakano et al., arXiv:1205.3005)."}, "notes": ["The bands, and so the gap, were made self-consistent with spin–orbit coupling, with no atom moved.", "The remaining notes are on the crystal's structure and ground state.", "The ground state's two gaps alone don't show whether spin–orbit coupling has inverted the bands.", "With spin–orbit coupling a gap in r²SCAN is usually too narrow, unless the bands are inverted, so it needn't be nearer the real one than the gap without."], "caution": "Some of these results are doubtful; see the notes after them.", "values": {"r²SCAN_gap_without_the_coupling_eV": 0.46, "r²SCAN_gap_with_the_coupling_eV": 0.25, "valence_top_at": "Γ", "conduction_bottom_at": "Γ", "valence_split_off_energy_eV": 0.72, "valence_spin_splitting_meV": 2, "conduction_spin_splitting_meV": 0, "conduction_spin_splitting_coefficient_α_eV_Å": "under 0.05"}, "measured": ["Measured: band gap 0.16 eV (high-temperature resistivity)."], "structure": {"cell": {"a": 6.585}, "sites": [["Y", "4a", 0, 0, 0], ["Pt", "4c", 0.25, 0.25, 0.25], ["Sb", "4b", 0.5, 0.5, 0.5]], "relaxed_in": "r²SCAN", "starting_structure": "a measured one from the Crystallography Open Database"}, "ground_state": {"method": "r²SCAN", "program": "dft", "energy_above_hull_meV_per_atom": 0, "magnetic_order": "none"}, "notes_on_the_results": {"notes": ["In so narrow a gap the coupling may have inverted the bands, which this calculation doesn't check.", "Without the coupling, the valence edge at Γ is a threefold level. With it, the edge there is fourfold, counting spins, and a twofold level lies 720 meV lower, which is the split-off energy.", "Without the coupling, the conduction edge isn't a threefold level that lies clear of the other bands, so it gets no split-off energy.", "Spins at the valence edge: the band's two branches lie 1.9 meV apart. The edge lies 0.009 Å⁻¹ from Γ, where time reversal makes them meet, and under 1 meV higher than the band there. At Γ the level is fourfold, or nearly, so no one Rashba coefficient describes it. In the directions that were tried, a step of 0.004 Å⁻¹ parts the two levels nearest the gap as an α of up to 0.10 eV Å would, which doesn't count.", "Spins at the conduction edge: the band's two branches lie within 1 meV of each other. Near Γ they have no splitting that is linear in k, or one with a coefficient under 0.05 eV Å.", "The remaining notes are on the crystal's structure and ground state.", "Without spin–orbit coupling, a narrow gap in r²SCAN of a compound of Sb, Te, Hg or Tl can be too wide as well as too narrow."]}, "run_times": {"this_property": ["r²SCAN+SOC single point with band energies (3 atoms, 6×6×6 k-mesh, with a search for the band edges): 11 s on 4 vCPUs (AMD EPYC)."]}}